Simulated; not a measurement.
{"formula": "Zn2P2S7", "space_group": "C2", "property": "Bader charges", "method": {"name": "r²SCAN, with Bader's analysis of the density", "program": "our DFT code", "known_error": "In our tests on over 100 crystals, our DFT code's and VASP's mean charges of an element differed by 0.01 e in the median, and by about 0.3 e at most, in perchlorates, where our DFT code's match a calculation with all the electrons."}, "notes": ["Sites are numbered by element in the order of the structure's list, and are given only where an element's atoms differ by 0.05 e or more.", "A Bader charge is not an oxidation state: in a salt it's usually smaller, and in an alloy it also counts how the atoms share the space.", "Our own script averages the atoms' charges, and gives any maximum of the density on a bond between two like atoms of a non-metal or metalloid to those atoms.", "The remaining notes are on the crystal's structure and ground state.", "The gap in r²SCAN is typically 20 to 30% too narrow, by our tests."], "values": {"mean_charges_e": {"Zn": 0.97, "P": 1.59, "S": -0.73}, "charges_of_unlike_sites_e": {"S1": -0.52, "S2": -0.78, "S3": -0.76, "S4": -0.76}, "mean_basin_volumes_Å3": {"Zn": 13.2, "P": 10.3, "S": 27.4}}, "structure": {"cell": {"a": 10.647, "b": 5.617, "c": 8.294, "beta": 105.78}, "sites": [["Zn", "4c", 0.2048, 0, 0.6484], ["P", "4c", 0.0771, 0.9723, 0.2096], ["S", "2a", 0, 0.204, 0], ["S", "4c", 0.0525, 0.7617, 0.7252], ["S", "4c", 0.1356, 0.2301, 0.3968], ["S", "4c", 0.2201, 0.789, 0.1506]], "relaxed_in": "r²SCAN", "starting_structure": "a calculated one from the Open Quantum Materials Database"}, "ground_state": {"method": "r²SCAN", "program": "our DFT code", "energy_above_hull_meV_per_atom": 9, "magnetic_order": "none"}, "run_times": {"this_property": ["Our DFT code, r²SCAN single point with Bader charges (11 atoms, 192 k-points): 27 s on 4 vCPUs (AMD EPYC)."]}}